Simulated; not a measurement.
{"formula": "YAgSnTe3", "space_group": "P2_1/m", "property": "Bader charges", "method": {"name": "r²SCAN+rVV10, with Bader's analysis of the density", "program": "our DFT code", "known_error": "In our tests on over 100 crystals, our DFT code's and VASP's mean charges of an element differed by 0.01 e in the median, and by about 0.3 e at most, in perchlorates, where our DFT code's match a calculation with all the electrons."}, "notes": ["Sites are numbered by element in the order of the structure's list, and are given only where an element's atoms differ by 0.05 e or more.", "A Bader charge is not an oxidation state: in a salt it's usually smaller, and in an alloy it also counts how the atoms share the space.", "Our own script averages the atoms' charges, and gives any maximum of the density on a bond between two like atoms of a non-metal or metalloid to those atoms.", "The values leave out spin–orbit coupling.", "The remaining notes are on the crystal's structure and ground state.", "r²SCAN+rVV10 puts Cu's and Ag's filled d levels too high, so such a compound's gap is typically 0.6 to 1.1 eV too narrow, and can close."], "values": {"mean_charges_e": {"Ag": 0.03, "Y": 1.82, "Sn": 0.83, "Te": -0.9}, "charges_of_unlike_sites_e": {"Te1": -0.9, "Te2": -1.12, "Te3": -0.67}, "mean_basin_volumes_Å3": {"Ag": 20.5, "Y": 16.3, "Sn": 25.6, "Te": 39.2}}, "structure": {"cell": {"a": 8.715, "b": 4.3, "c": 9.898, "beta": 104.08}, "sites": [["Ag", "2e", 0.0811, 0.25, 0.0834], ["Y", "2e", 0.6785, 0.25, 0.6722], ["Sn", "2e", 0.1981, 0.25, 0.7571], ["Te", "2e", 0.0847, 0.25, 0.3668], ["Te", "2e", 0.578, 0.25, 0.3481], ["Te", "2e", 0.7332, 0.25, 0.9905]], "relaxed_in": "r²SCAN+rVV10", "starting_structure": "a calculated one from the Alexandria database"}, "ground_state": {"method": "r²SCAN+rVV10", "program": "our DFT code", "energy_above_hull_meV_per_atom": 48, "magnetic_order": "none"}, "run_times": {"this_property": ["Our DFT code, r²SCAN+rVV10 single point with Bader charges (12 atoms, 120 k-points): 13 s on 16 vCPUs (AMD EPYC)."]}}